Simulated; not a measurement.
{"material": "amorphous Al₅₄La₃₁Si₁₅ oxide", "family": "amorphous high-κ oxides", "design": {"base": "Al", "second": "La", "second_percent": 31, "third": "Si", "third_percent": 15, "fourth": null, "fourth_percent": 0, "nitrogen": 0}, "nominal_atomic_percent": {"Al": 20.97, "La": 12.04, "O": 61.17, "Si": 5.83}, "method": "One cell of this glass, which learned potentials quenched from the melt and DFT then relaxed. One cell's values scatter about the glass's. Springs kept the hot anions from pairing. So fast a quench leaves more disorder than a real glass has, and the composition may really crystallise or unmix. VASP then calculated the cells in r²SCAN+rVV10 at one k-point, without spin. A learned potential proposes how the ions follow a strain or a field, and directions in which it slides are pinned. That can leave one cell's modulus a fifth too high. The moduli are Voigt's averages, an upper bound. Neighbours are counted within 1.32 times the cation's usual distance to its three nearest anions, and their means are over the cations. The mean bond length averages each kind of bond's median. The formation energy is from the elements' crystals and molecules, with no correction. The electrons' responses are plain r²SCAN's. The spectrum is of independent electrons on a finer mesh, with the empty bands raised by HSE06's shift. Tauc's line is fitted where α is 30,000 to 200,000 per cm, and no gap is given where it ends well below the cells' lowest transitions. The index is at 633 nm, from ε∞ in a finite field, with that spectrum's dispersion.", "check_against_measurements": {"summary": "Against measurements on dense films and bulk glasses of oxides and oxynitrides, this method's mean error, and its root-mean-square error in a change, were: density 1% low and 5% (45 cases); Young's modulus 18% low and 21% (29 cases); index 1% high and 3% (34 cases); dielectric constant κ 3% low and 37% (76 cases); Tauc gap 13% low and 23% (31 cases, and 1 with no value). Over amorphous materials of all sorts, they were 1% high and 2% for 50 bond lengths, and 1% high and 13% for 53 coordination numbers. No formation energy or thermal conductivity was compared.", "properties": {"density": {"bar": "met", "least_change_taken_as_resolved": "12%"}, "Young's modulus": {"bar": "missed, with an error in a change of 21% (23% among films), against a bar of 11% and 64% for predicting no change", "least_change_taken_as_resolved": "26%"}, "refractive index": {"bar": "missed, with an error in a change of 4.1% among films, against a bar of 3.5% and 19% for predicting no change", "least_change_taken_as_resolved": "7%"}, "dielectric constant κ": {"bar": "missed, with an error in a change of 37% (45% among films), against a bar of 15% and 90% for predicting no change", "least_change_taken_as_resolved": "57%"}, "Tauc gap": {"bar": "missed, with an error in a change of 23%, against a bar of 9% and 39% for predicting no change", "least_change_taken_as_resolved": "26%"}, "mean bond length": {"bar": "missed, with an error in a change of 2.7% among films, against a bar of 2% and 22% for predicting no change", "least_change_taken_as_resolved": "4%"}, "mean coordination number": {"bar": "missed, with an error in a change of 13% (15% among films), against a bar of 10% and 69% for predicting no change", "least_change_taken_as_resolved": "17%"}}}, "atoms_in_the_cell": {"Al": 20, "La": 12, "O": 60, "Si": 6}, "density_g_per_cm3": 4.284, "youngs_modulus_gpa": 94.726, "mean_coordination": 5.132, "mean_bond_length_angstrom": 2.082, "formation_energy_ev_per_atom": -3.402, "static_dielectric_constant": 12.98, "refractive_index": 1.787, "tauc_gap_ev": 6.114, "bulk_modulus_gpa": 84.523, "shear_modulus_gpa": 36.066, "electronic_dielectric_constant": 3.133, "hse06_gap_between_levels_at_gamma_ev": 5.205, "failures": [], "structure_from_the_learned_potential": {"cubic_cell_side_angstrom": 10.88, "positions_angstrom": {"Al": [[4.281, 6.117, 5.983], [2.445, 7.965, 4.08], [1.293, 2.611, 5.244], [4.596, 6.342, 10.67], [7.366, 5.311, 6.773], [2.055, 5.251, 8.791], [5.488, 4.231, 4.455], [5.085, 10.874, 6.799], [7.783, 0.408, 10.466], [7.305, 2.166, 8.146], [1.997, 0.435, 0.574], [8.836, 7.479, 1.45], [4.712, 0.057, 9.705], [1.652, 0.107, 6.429], [3.651, 5.882, 2.594], [1.405, 2.271, 8.661], [9.863, 3.251, 7.034], [9.882, 5.875, 8.64], [6.968, 5.059, 9.284], [0.926, 10.506, 3.537]], "La": [[9.511, 4.851, 3.477], [5.489, 8.933, 1.309], [8.596, 0.386, 5.399], [0.987, 6.922, 0.616], [4.519, 2.962, 0.19], [0.021, 10.007, 9.145], [3.859, 0.982, 3.782], [9.815, 3.56, 0.006], [4.254, 3.102, 7.232], [10.659, 8.206, 6.249], [7.255, 8.472, 9.043], [3.24, 8.115, 8.427]], "O": [[8.602, 10.327, 9.249], [6.906, 6.383, 8.107], [10.609, 10.575, 6.596], [3.145, 4.407, 1.808], [3.609, 5.638, 7.587], [2.096, 2.783, 3.607], [9.724, 5.977, 1.308], [0.191, 6.008, 4.901], [8.635, 2.04, 7.047], [0.997, 6.019, 7.406], [0.402, 5.402, 9.707], [4.852, 9.922, 8.246], [10.039, 8.77, 1.157], [4.645, 2.779, 4.865], [3.55, 0.397, 6.099], [8.468, 8.777, 5.462], [5.792, 2.178, 1.961], [3.663, 10.631, 0.192], [1.645, 0.849, 9.624], [8.499, 3.072, 1.879], [0.479, 3.998, 1.884], [8.733, 7.33, 3.204], [2.144, 10.694, 2.319], [2.344, 2.175, 1.054], [10.479, 3.083, 5.366], [8.4, 0.046, 1.169], [6.404, 8.077, 3.906], [6.222, 10.486, 10.499], [4.619, 1.728, 9.221], [7.425, 7.936, 0.553], [5.721, 4.946, 6.054], [7.714, 2.043, 9.864], [5.859, 10.124, 5.394], [7.897, 6.195, 5.294], [4.961, 7.749, 6.156], [2.095, 4.182, 5.791], [10.118, 10.644, 3.125], [0.12, 0.227, 0.62], [2.281, 6.954, 2.692], [8.619, 5.18, 9.792], [1.678, 1.865, 6.959], [4.378, 5.585, 4.144], [1.106, 8.98, 4.367], [6.921, 4.058, 3.514], [6.746, 3.835, 8.032], [3.972, 8.907, 3.936], [9.668, 7.627, 8.417], [2.538, 3.568, 8.99], [5.626, 4.966, 10.372], [1.797, 9.424, 7.282], [1.526, 8.513, 9.995], [4.706, 6.696, 1.497], [9.164, 4.9, 7.209], [10.672, 2.946, 8.588], [5.051, 7.909, 10.062], [2.56, 6.839, 5.496], [2.947, 6.106, 10.115], [7.493, 1.482, 3.826], [6.163, 1.286, 7.15], [1.4, 0.774, 4.769]], "Si": [[1.916, 3.344, 2.118], [5.272, 8.707, 4.905], [9.862, 10.38, 1.535], [7.185, 2.599, 2.72], [7.869, 7.611, 4.522], [1.427, 5.635, 5.856]]}}, "structure_relaxed_by_dft": {"cubic_cell_side_angstrom": 10.894, "positions_angstrom": {"Al": [[4.29, 6.135, 5.982], [2.463, 8.001, 4.075], [1.313, 2.628, 5.263], [4.587, 6.349, 10.677], [7.377, 5.32, 6.784], [2.055, 5.271, 8.788], [5.501, 4.212, 4.489], [5.076, 10.882, 6.796], [7.803, 0.408, 10.448], [7.317, 2.166, 8.139], [2.009, 0.433, 0.589], [8.862, 7.46, 1.457], [4.731, 0.077, 9.723], [1.647, 0.094, 6.407], [3.645, 5.892, 2.594], [1.415, 2.275, 8.66], [9.879, 3.272, 7.032], [9.871, 5.884, 8.669], [6.957, 5.054, 9.295], [0.923, 10.535, 3.558]], "La": [[9.531, 4.839, 3.49], [5.499, 8.939, 1.312], [8.56, 0.377, 5.413], [0.997, 6.939, 0.603], [4.466, 2.971, 0.201], [0.034, 10.053, 9.149], [3.861, 0.988, 3.782], [9.792, 3.558, 0.016], [4.278, 3.163, 7.27], [10.668, 8.208, 6.262], [7.284, 8.458, 9.084], [3.236, 8.142, 8.437]], "O": [[8.603, 10.356, 9.198], [6.914, 6.386, 8.123], [10.613, 10.589, 6.561], [3.064, 4.457, 1.776], [3.617, 5.659, 7.59], [2.138, 2.826, 3.64], [9.767, 5.965, 1.302], [0.206, 6.029, 4.902], [8.629, 2.082, 7.006], [1.026, 6.065, 7.407], [0.398, 5.409, 9.701], [4.829, 9.957, 8.264], [10.058, 8.758, 1.163], [4.658, 2.762, 4.93], [3.531, 0.308, 6.065], [8.484, 8.776, 5.46], [5.71, 2.266, 2.036], [3.696, 10.691, 0.217], [1.659, 0.874, 9.653], [8.439, 3.084, 1.848], [0.414, 3.912, 1.929], [8.757, 7.304, 3.207], [2.145, 10.71, 2.337], [2.338, 2.171, 1.089], [10.513, 3.133, 5.369], [8.447, 0.044, 1.119], [6.423, 8.068, 3.91], [6.242, 10.505, 10.51], [4.659, 1.756, 9.243], [7.448, 7.941, 0.574], [5.722, 4.972, 6.071], [7.761, 2.049, 9.854], [5.885, 10.137, 5.402], [7.917, 6.192, 5.31], [4.972, 7.766, 6.156], [2.108, 4.193, 5.828], [10.134, 10.635, 3.118], [0.147, 0.202, 0.615], [2.291, 6.991, 2.685], [8.606, 5.193, 9.819], [1.706, 1.852, 6.966], [4.391, 5.557, 4.131], [1.142, 9.028, 4.418], [6.998, 3.974, 3.661], [6.757, 3.838, 8.028], [4.005, 8.922, 3.917], [9.676, 7.64, 8.442], [2.536, 3.585, 8.996], [5.587, 4.954, 10.353], [1.759, 9.446, 7.319], [1.538, 8.566, 10.029], [4.714, 6.686, 1.492], [9.18, 4.917, 7.239], [10.687, 2.936, 8.585], [5.058, 7.919, 10.076], [2.591, 6.845, 5.47], [2.936, 6.14, 10.109], [7.489, 1.346, 3.724], [6.184, 1.255, 7.163], [1.381, 0.814, 4.766]], "Si": [[1.895, 3.344, 2.143], [5.295, 8.722, 4.903], [9.891, 10.373, 1.524], [7.172, 2.575, 2.744], [7.89, 7.599, 4.522], [1.449, 5.656, 5.859]]}}, "run_times": ["melt and quench on the learned potential PET-MAD-S 1.6, 6 runs (98 to 103 atoms): 4,817 to 7,518 s each on 4 vCPUs (AMD EPYC, Intel Xeon).", "r²SCAN+rVV10 relaxation in VASP, 6 runs (98 to 103 atoms): 272 to 1,477 s each on 16 vCPUs (AMD EPYC, Intel Xeon).", "r²SCAN response to a field in VASP, 4 runs (98 to 103 atoms): 1,486 to 3,408 s each on 16 vCPUs (AMD EPYC, Intel Xeon).", "r²SCAN+rVV10 force constants in VASP, 4 runs (98 to 103 atoms): 542 to 1,294 s each on 16 vCPUs (AMD EPYC, Intel Xeon).", "r²SCAN+rVV10 elastic constants in VASP, 6 runs (98 to 103 atoms): 867 to 1,779 s each on 16 vCPUs (AMD EPYC, Intel Xeon).", "HSE06 levels in VASP, 4 runs (98 to 103 atoms): 210 to 296 s each on 16 vCPUs (AMD EPYC, Intel Xeon).", "r²SCAN optical spectrum in VASP, 4 runs (98 to 103 atoms): 618 to 1,117 s each on 16 vCPUs (AMD EPYC)."]}